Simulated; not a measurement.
{"formula": "Na3CrO4", "space_group": "P2_1", "property": "orbital make-up of the electronic states", "method": {"name": "r²SCAN+U (U = 1 eV on Cr), with Löwdin's projections of the states", "program": "our DFT code", "known_error": "In our tests on eleven compounds of Cr to Ni, VASP's U, which acts on other orbitals than our DFT code's, gave the d states 1 to 9 points more of the valence edge, in one made the lowest empty state another band's, and moved the d states' centre up by up to 0.4 eV and the anion's p down by up to 0.6 in the five where those were compared, while another choice of orbitals often changes a share by 10 to 60% of itself."}, "notes": ["Our DFT code projects the states on free atoms' orbitals, made orthogonal by Löwdin's method, and our own script averages over energy, so counts and shares are approximate.", "A shell's centre is the mean energy of the middle 80% of its filled states, over all its element's atoms, and its marks are the means around their 10% and 90% points. Its count includes its share of the bonds, so a formally empty shell has one too.", "What a shell has below the lowest energy that is counted, as in the 2s bands of N, O and F, is left out, so its count can be short.", "Energies are from the valence-band top, and states are counted down to −12 eV. A shell may have gaps between its marks, so its centre is a mean and needn't be a level. Weight in a distant band can pull a mark far out, and the centre too.", "The U lowers the filled states of the shell that it acts on and raises the empty ones, so these figures depend on its size.", "The shares of the highest filled and the lowest empty state are means over any states that are degenerate with them. Those within 0.3 eV can differ, since a flatter band nearby can outweigh that state.", "The rest of the states lies in shells that aren't named, such as most elements' outer s, or in no orbital, as between the atoms. Most metals' empty p shells aren't projected on, so their neighbours' counts and shares take in part of that weight.", "The remaining notes are on the crystal's structure and ground state.", "r²SCAN+U can choose the wrong magnetic order, or give one to a crystal that really has none.", "With a U, an order of the d orbitals can distort a crystal far more than it really does."], "caution": "The crystal's structure or ground state is in some doubt; see the notes after the results.", "structure": {"cell": {"a": 6.038, "b": 5.484, "c": 7.052, "beta": 90.12}, "sites": [["Na", "2a", 0.1493, 0, 0.2502], ["Na", "2a", 0.3256, 0.4939, 0.4918], ["Na", "2a", 0.3288, 0.4976, 0.0053], ["Cr", "2a", 0.1772, 0.9843, 0.7498], ["O", "2a", 0.0915, 0.5806, 0.2474], ["O", "2a", 0.1901, 0.6754, 0.7474], ["O", "2a", 0.3035, 0.084, 0.9526], ["O", "2a", 0.3071, 0.0806, 0.5484]], "relaxed_in": "r²SCAN+U (U = 1 eV on Cr)", "starting_structure": "a calculated one from the Alexandria database"}, "values": {"filled_shells": {"Cr 3d": {"electrons_per_atom": 3.9, "centre_eV": -5.01, "lower_mark_eV": -5.6, "upper_mark_eV": -1.7}, "O 2p": {"electrons_per_atom": 5.0, "centre_eV": -3.88, "lower_mark_eV": -5.3, "upper_mark_eV": -2.5}}, "shares_within_0.3_eV_of_the_valence_band_top_percent": {"O 2p": 47, "Cr 3d": 46, "the rest": 8}, "shares_within_0.3_eV_of_the_conduction_band_bottom_percent": {"Cr 3d": 55, "O 2p": 37, "the rest": 8}, "shares_of_the_highest_filled_state_percent": {"O 2p": 50, "Cr 3d": 45, "the rest": 5}, "shares_of_the_lowest_empty_state_percent": {"Cr 3d": 55, "O 2p": 35, "the rest": 10}, "other_spins_edge_below_the_valence_band_top_eV": 2.44, "other_spins_edge_above_the_conduction_band_bottom_eV": 0.86, "top_and_bottom_have_opposite_spins": false}, "ground_state": {"method": "r²SCAN+U", "program": "our DFT code", "energy_above_hull_meV_per_atom": 0, "magnetic_order": "ferromagnetic", "kind_of_order_is_decided_in_this_method": false}, "notes_on_the_results": {"notes": ["The remaining notes are on the crystal's structure and ground state.", "The crystal's structure is within 0.1 Å of space group Pmn2_1.", "The crystal's relaxation began in space group Pmn2_1 with 16 atoms in the primitive cell, and didn't keep that symmetry.", "The magnetic order is undecided, since the lowest states are too close to rank with confidence.", "The electrons with a U may settle in several states, and this is the lowest that a search found in this cell.", "In our tests on oxides of tetravalent or pentavalent Cr, so narrow a gap in r²SCAN with a U was typically a quarter of HSE06's. So it may be several times too narrow, though the only one that we could set against measurement was too wide."]}, "run_times": {"this_property": ["Our DFT code, r²SCAN+U single point with density of states (16 atoms, 120 k-points, 720-point k-mesh for the density of states, spin-polarised): 2.5 min on 16 vCPUs (Intel Xeon)."]}}